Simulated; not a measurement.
{"series": "interstitial H in a stack of amorphous Al₂O₃ on monolayer WSe₂, by its depth at interface 1, monolayer WSe₂ under amorphous Al₂O₃", "what_changes": "its depth, and with it the local bonds and strain, and the potential of any built-in field, which in a glass is an accident of this small cell", "about": "These values are gathered from the members' own records, and the series may have further members that aren't given here. A pair of members is compared in the methods that have both. The methods disagree on it if two put it in opposite orders, each by more than any stated margin, and it's otherwise too close to tell if one is within that margin. Signs are counted likewise. A percentage is null where the mean size is within the margin. Agreement between methods doesn't show that they're right.", "quantities": [{"quantity": "the formation energy of charge 0, in eV, with atoms exchanged with their elements", "methods_and_checks": ["Plane-wave PAW DFT, with waves that fade out about a cutoff of 510 eV and end at 561, the one k-point (¼, ¼, ¼) and 0.01 eV of Gaussian smearing. The meta-GGA r²SCAN and the screened hybrid HSE06 each relaxed all the atoms, at a fixed lattice. In this stack r²SCAN has rVV10 and HSE06 has D3(BJ), and the others have no dispersion. In the model that corrects for periodic images, the sheet has its bulk crystal's permittivities over one layer's spacing, and a further 0.6 Å of vacuum, with smoothed edges, parts it from the insulator on each side. That width was fitted to the far atoms' potentials in 58 charged states of such stacks with glasses, and in five with h-BN. Each cell is a periodic stack of 200 to 350 atoms or so, and a charge's images are corrected for in a model of layered dielectrics. Each charge has the lowest form that a search found near that site with the charge kept at the defect. Where a level lies outside the stack's gap, one of its charges is only metastable, and may lie several eV over a form that gives its carrier to the bands. A layer's band edges are calculated apart, in the same functional on a k-mesh, and lined up by the potential at its inner atoms. They are the bulk material's, and lack a thin layer's confinement, though a monolayer's are those of the lone sheet. A crystal's have r²SCAN's shift from spin–orbit coupling, which nothing else has, and a glass's lie in the tails of its bands. Against 10 measured levels of dangling bonds at Si and SiC under SiO₂, HSE06 was 0.58 eV off on average (28% of the gap). That failed our check, as it did no better between like cases than predicting no change. On Si its +1/0 levels were on average 0.31 eV too low (28%), and its 0/−1 levels 0.13 eV too high (12%). On SiC those of a C adatom over a second-layer C, which may not be the measured centre, were 2.01 eV too high (62%). Against 46 measured levels of main-group defects in bulk crystals, placed in the middle of such stacks' channels, HSE06 gave a value for 43, and was 0.13 eV off on average (7% of the gap). That missed our marks, but beat predicting no change between like cases. Against 24 measured levels of transition metals placed likewise, HSE06 was 0.18 eV off on average (13% of the gap). That passed our check. Against 9 measured levels in insulators, which are less surely assigned, HSE06 gave a value for 7, and was 0.54 eV off on average (8% of the insulator's calculated gap), mostly too low. That missed our marks, but beat predicting no change between like cases. Against 36 measured valence offsets at insulators, HSE06 was 0.73 eV off on average (36% of their size), mostly too low. That missed our marks, but beat predicting no change between like cases. HSE06's isotropic hyperfine couplings were a median of 22% from 9 measured ones. That missed our marks, but beat predicting no change between like cases."], "members": [{"member": "0.4 Å into the monolayer WSe₂ from interface 1, monolayer WSe₂ under amorphous Al₂O₃ (started beside O147)", "note": "In HSE06's charge −1 the whole sheet has slid along the film, as only so small a cell allows. That is in its energy. In HSE06's charge −1 the atoms that have moved or rebonded reach nearly or right across the cell, so that form may need its own periodic images. ", "HSE06": 1.93, "r²SCAN": 1.95}, {"member": "0.3 Å into the monolayer WSe₂ from interface 1, monolayer WSe₂ under amorphous Al₂O₃ (started beside O201)", "HSE06": 1.85, "r²SCAN": 1.86}, {"member": "0.4 Å into the amorphous Al₂O₃ from interface 1, monolayer WSe₂ under amorphous Al₂O₃ (started beside Se30)", "note": "In HSE06's charge +1, 0 and −1 the whole sheet has slid along the film, as only so small a cell allows. That is in its energy. In HSE06's charge 0 the H is no atom or hydride, but still a proton on an anion, and each electron beyond charge +1 lies on the stack's own atoms beside it. In HSE06's charge +1, 0 and −1 the atoms that have moved or rebonded reach nearly or right across the cell, so that form may need its own periodic images. ", "HSE06": 1.38, "r²SCAN": 1.46}, {"member": "3.8 Å into the amorphous Al₂O₃ from interface 1, monolayer WSe₂ under amorphous Al₂O₃ (started beside O191)", "note": "In HSE06 these atoms have left their sites in the clean stack, by up to 1.6 Å: in charge −1, Al106. The energies and levels of such a charge include that rearrangement. In HSE06's charge 0 and −1 the whole sheet has slid along the film, as only so small a cell allows. That is in its energy. In HSE06's charge 0 the H is no atom or hydride, but still a proton on an anion, and each electron beyond charge +1 lies on the stack's own atoms beside it. In HSE06's charge 0 and −1 the atoms that have moved or rebonded reach nearly or right across the cell, so that form may need its own periodic images. ", "HSE06": 1.3, "HISS": 1.47, "r²SCAN": 1.27}], "agreement": {"margin": 0.05, "all methods": {"on_each_member's_sign": {"agree": 4, "disagree": 0}, "on_each_pair's_order": {"agree": 6, "disagree": 0}}, "r²SCAN against HSE06": {"on_each_member's_sign": {"agree": 4, "disagree": 0}, "on_each_pair's_order": {"agree": 6, "disagree": 0}, "mean_difference": 0.02, "mean_absolute_difference_as_percent_of_the_mean_size": 2.2, "mean_absolute_difference_in_changes_between_members_as_percent_of_their_mean_size": 14.4}}}, {"quantity": "the level 0/−1, in eV over the valence edge of monolayer WSe₂", "methods_and_checks": ["Plane-wave PAW DFT, with waves that fade out about a cutoff of 510 eV and end at 561, the one k-point (¼, ¼, ¼) and 0.01 eV of Gaussian smearing. The meta-GGA r²SCAN and the screened hybrid HSE06 each relaxed all the atoms, at a fixed lattice. In this stack r²SCAN has rVV10 and HSE06 has D3(BJ), and the others have no dispersion. In the model that corrects for periodic images, the sheet has its bulk crystal's permittivities over one layer's spacing, and a further 0.6 Å of vacuum, with smoothed edges, parts it from the insulator on each side. That width was fitted to the far atoms' potentials in 58 charged states of such stacks with glasses, and in five with h-BN. Each cell is a periodic stack of 200 to 350 atoms or so, and a charge's images are corrected for in a model of layered dielectrics. Each charge has the lowest form that a search found near that site with the charge kept at the defect. Where a level lies outside the stack's gap, one of its charges is only metastable, and may lie several eV over a form that gives its carrier to the bands. A layer's band edges are calculated apart, in the same functional on a k-mesh, and lined up by the potential at its inner atoms. They are the bulk material's, and lack a thin layer's confinement, though a monolayer's are those of the lone sheet. A crystal's have r²SCAN's shift from spin–orbit coupling, which nothing else has, and a glass's lie in the tails of its bands. Against 10 measured levels of dangling bonds at Si and SiC under SiO₂, HSE06 was 0.58 eV off on average (28% of the gap). That failed our check, as it did no better between like cases than predicting no change. On Si its +1/0 levels were on average 0.31 eV too low (28%), and its 0/−1 levels 0.13 eV too high (12%). On SiC those of a C adatom over a second-layer C, which may not be the measured centre, were 2.01 eV too high (62%). Against 46 measured levels of main-group defects in bulk crystals, placed in the middle of such stacks' channels, HSE06 gave a value for 43, and was 0.13 eV off on average (7% of the gap). That missed our marks, but beat predicting no change between like cases. Against 24 measured levels of transition metals placed likewise, HSE06 was 0.18 eV off on average (13% of the gap). That passed our check. Against 9 measured levels in insulators, which are less surely assigned, HSE06 gave a value for 7, and was 0.54 eV off on average (8% of the insulator's calculated gap), mostly too low. That missed our marks, but beat predicting no change between like cases. Against 36 measured valence offsets at insulators, HSE06 was 0.73 eV off on average (36% of their size), mostly too low. That missed our marks, but beat predicting no change between like cases. HSE06's isotropic hyperfine couplings were a median of 22% from 9 measured ones. That missed our marks, but beat predicting no change between like cases."], "members": [{"member": "in charge 0, 0.4 Å into the monolayer WSe₂ from interface 1, monolayer WSe₂ under amorphous Al₂O₃; in charge −1, 0.2 Å into the monolayer WSe₂ from interface 1, monolayer WSe₂ under amorphous Al₂O₃ (started beside O147)", "note": "In HSE06 these two charges are never the lowest together. In HSE06's charge −1 the whole sheet has slid along the film, as only so small a cell allows. That is in its energy. In HSE06's charge −1 the atoms that have moved or rebonded reach nearly or right across the cell, so that form may need its own periodic images. ", "HSE06": -0.3, "r²SCAN": -0.5}, {"member": "in charge 0, 0.3 Å into the monolayer WSe₂ from interface 1, monolayer WSe₂ under amorphous Al₂O₃; in charge −1, 0.3 Å into the amorphous Al₂O₃ from interface 1, monolayer WSe₂ under amorphous Al₂O₃ (started beside O201)", "note": "In HSE06 these two charges are never the lowest together.", "HSE06": -0.25, "r²SCAN": -0.38}, {"member": "in charge 0, 0.4 Å into the amorphous Al₂O₃ from interface 1, monolayer WSe₂ under amorphous Al₂O₃; in charge −1, 0.0 Å into the monolayer WSe₂ from interface 1, monolayer WSe₂ under amorphous Al₂O₃ (started beside Se30)", "note": "In HSE06 these two charges are never the lowest together. In HSE06's charge +1, 0 and −1 the whole sheet has slid along the film, as only so small a cell allows. That is in its energy. In HSE06's charge 0 the H is no atom or hydride, but still a proton on an anion, and each electron beyond charge +1 lies on the stack's own atoms beside it. In HSE06's charge +1, 0 and −1 the atoms that have moved or rebonded reach nearly or right across the cell, so that form may need its own periodic images. ", "HSE06": 0.34, "r²SCAN": 0.07}, {"member": "in charge 0, 3.8 Å into the amorphous Al₂O₃ from interface 1, monolayer WSe₂ under amorphous Al₂O₃; in charge −1, 3.7 Å into the amorphous Al₂O₃ from interface 1, monolayer WSe₂ under amorphous Al₂O₃ (started beside O191)", "note": "In HSE06 these two charges are never the lowest together. In HSE06 these atoms have left their sites in the clean stack, by up to 1.6 Å: in charge −1, Al106. The energies and levels of such a charge include that rearrangement. In HSE06's charge 0 and −1 the whole sheet has slid along the film, as only so small a cell allows. That is in its energy. In HSE06's charge 0 the H is no atom or hydride, but still a proton on an anion, and each electron beyond charge +1 lies on the stack's own atoms beside it. In HSE06's charge 0 and −1 the atoms that have moved or rebonded reach nearly or right across the cell, so that form may need its own periodic images. ", "HSE06": 0.63, "HISS": 0.67, "TASK": -0.2, "r²SCAN": 0.43}], "agreement": {"margin": 0.05, "r²SCAN against HSE06": {"on_each_member's_sign": {"agree": 4, "disagree": 0}, "on_each_pair's_order": {"agree": 5, "disagree": 0, "too_close_to_tell": 1}, "mean_difference": -0.2, "mean_absolute_difference_as_percent_of_the_mean_size": 52.6, "mean_absolute_difference_in_changes_between_members_as_percent_of_their_mean_size": 12.4}}}, {"quantity": "the formation energy of charge −1, in eV, with atoms exchanged with their elements and the Fermi level at the valence edge of monolayer WSe₂", "methods_and_checks": ["Plane-wave PAW DFT, with waves that fade out about a cutoff of 510 eV and end at 561, the one k-point (¼, ¼, ¼) and 0.01 eV of Gaussian smearing. The meta-GGA r²SCAN and the screened hybrid HSE06 each relaxed all the atoms, at a fixed lattice. In this stack r²SCAN has rVV10 and HSE06 has D3(BJ), and the others have no dispersion. In the model that corrects for periodic images, the sheet has its bulk crystal's permittivities over one layer's spacing, and a further 0.6 Å of vacuum, with smoothed edges, parts it from the insulator on each side. That width was fitted to the far atoms' potentials in 58 charged states of such stacks with glasses, and in five with h-BN. Each cell is a periodic stack of 200 to 350 atoms or so, and a charge's images are corrected for in a model of layered dielectrics. Each charge has the lowest form that a search found near that site with the charge kept at the defect. Where a level lies outside the stack's gap, one of its charges is only metastable, and may lie several eV over a form that gives its carrier to the bands. A layer's band edges are calculated apart, in the same functional on a k-mesh, and lined up by the potential at its inner atoms. They are the bulk material's, and lack a thin layer's confinement, though a monolayer's are those of the lone sheet. A crystal's have r²SCAN's shift from spin–orbit coupling, which nothing else has, and a glass's lie in the tails of its bands. Against 10 measured levels of dangling bonds at Si and SiC under SiO₂, HSE06 was 0.58 eV off on average (28% of the gap). That failed our check, as it did no better between like cases than predicting no change. On Si its +1/0 levels were on average 0.31 eV too low (28%), and its 0/−1 levels 0.13 eV too high (12%). On SiC those of a C adatom over a second-layer C, which may not be the measured centre, were 2.01 eV too high (62%). Against 46 measured levels of main-group defects in bulk crystals, placed in the middle of such stacks' channels, HSE06 gave a value for 43, and was 0.13 eV off on average (7% of the gap). That missed our marks, but beat predicting no change between like cases. Against 24 measured levels of transition metals placed likewise, HSE06 was 0.18 eV off on average (13% of the gap). That passed our check. Against 9 measured levels in insulators, which are less surely assigned, HSE06 gave a value for 7, and was 0.54 eV off on average (8% of the insulator's calculated gap), mostly too low. That missed our marks, but beat predicting no change between like cases. Against 36 measured valence offsets at insulators, HSE06 was 0.73 eV off on average (36% of their size), mostly too low. That missed our marks, but beat predicting no change between like cases. HSE06's isotropic hyperfine couplings were a median of 22% from 9 measured ones. That missed our marks, but beat predicting no change between like cases."], "members": [{"member": "0.2 Å into the monolayer WSe₂ from interface 1, monolayer WSe₂ under amorphous Al₂O₃ (started beside O147)", "note": "In HSE06's charge −1 the whole sheet has slid along the film, as only so small a cell allows. That is in its energy. In HSE06's charge −1 the atoms that have moved or rebonded reach nearly or right across the cell, so that form may need its own periodic images. ", "HSE06": 1.63, "HISS": 1.79, "r²SCAN": 1.45}, {"member": "0.0 Å into the monolayer WSe₂ from interface 1, monolayer WSe₂ under amorphous Al₂O₃ (started beside Se30)", "note": "In HSE06's charge +1, 0 and −1 the whole sheet has slid along the film, as only so small a cell allows. That is in its energy. In HSE06's charge 0 the H is no atom or hydride, but still a proton on an anion, and each electron beyond charge +1 lies on the stack's own atoms beside it. In HSE06's charge +1, 0 and −1 the atoms that have moved or rebonded reach nearly or right across the cell, so that form may need its own periodic images. ", "HSE06": 1.71, "HISS": 1.88, "r²SCAN": 1.54}, {"member": "0.3 Å into the amorphous Al₂O₃ from interface 1, monolayer WSe₂ under amorphous Al₂O₃ (started beside O201)", "HSE06": 1.6, "HISS": 1.81, "r²SCAN": 1.48}, {"member": "3.7 Å into the amorphous Al₂O₃ from interface 1, monolayer WSe₂ under amorphous Al₂O₃ (started beside O191)", "note": "In HSE06 these atoms have left their sites in the clean stack, by up to 1.6 Å: in charge −1, Al106. The energies and levels of such a charge include that rearrangement. In HSE06's charge 0 and −1 the whole sheet has slid along the film, as only so small a cell allows. That is in its energy. In HSE06's charge 0 the H is no atom or hydride, but still a proton on an anion, and each electron beyond charge +1 lies on the stack's own atoms beside it. In HSE06's charge 0 and −1 the atoms that have moved or rebonded reach nearly or right across the cell, so that form may need its own periodic images. ", "HSE06": 1.93, "HISS": 2.14, "r²SCAN": 1.71}, {"member": "4.3 Å into the amorphous Al₂O₃ from interface 1, monolayer WSe₂ under amorphous Al₂O₃ (started beside O164)", "note": "In HSE06's charge −1 the stack has rebonded well beyond the defect, and an atom over 5 Å away has moved by over 1 Å. Its energy and levels include that rearrangement. In HSE06's charge −1 the whole sheet has slid along the film, as only so small a cell allows. That is in its energy. In HSE06's charge −1 the atoms that have moved or rebonded reach nearly or right across the cell, so that form may need its own periodic images. A cell of twice the area gave no check of it.", "HISS": 2.78, "r²SCAN": 2.49}]}, {"quantity": "the level +1/0, in eV over the valence edge of monolayer WSe₂", "methods_and_checks": ["Plane-wave PAW DFT, with waves that fade out about a cutoff of 510 eV and end at 561, the one k-point (¼, ¼, ¼) and 0.01 eV of Gaussian smearing. The meta-GGA r²SCAN and the screened hybrid HSE06 each relaxed all the atoms, at a fixed lattice. In this stack r²SCAN has rVV10 and HSE06 has D3(BJ), and the others have no dispersion. In the model that corrects for periodic images, the sheet has its bulk crystal's permittivities over one layer's spacing, and a further 0.6 Å of vacuum, with smoothed edges, parts it from the insulator on each side. That width was fitted to the far atoms' potentials in 58 charged states of such stacks with glasses, and in five with h-BN. Each cell is a periodic stack of 200 to 350 atoms or so, and a charge's images are corrected for in a model of layered dielectrics. Each charge has the lowest form that a search found near that site with the charge kept at the defect. Where a level lies outside the stack's gap, one of its charges is only metastable, and may lie several eV over a form that gives its carrier to the bands. A layer's band edges are calculated apart, in the same functional on a k-mesh, and lined up by the potential at its inner atoms. They are the bulk material's, and lack a thin layer's confinement, though a monolayer's are those of the lone sheet. A crystal's have r²SCAN's shift from spin–orbit coupling, which nothing else has, and a glass's lie in the tails of its bands. Against 10 measured levels of dangling bonds at Si and SiC under SiO₂, HSE06 was 0.58 eV off on average (28% of the gap). That failed our check, as it did no better between like cases than predicting no change. On Si its +1/0 levels were on average 0.31 eV too low (28%), and its 0/−1 levels 0.13 eV too high (12%). On SiC those of a C adatom over a second-layer C, which may not be the measured centre, were 2.01 eV too high (62%). Against 46 measured levels of main-group defects in bulk crystals, placed in the middle of such stacks' channels, HSE06 gave a value for 43, and was 0.13 eV off on average (7% of the gap). That missed our marks, but beat predicting no change between like cases. Against 24 measured levels of transition metals placed likewise, HSE06 was 0.18 eV off on average (13% of the gap). That passed our check. Against 9 measured levels in insulators, which are less surely assigned, HSE06 gave a value for 7, and was 0.54 eV off on average (8% of the insulator's calculated gap), mostly too low. That missed our marks, but beat predicting no change between like cases. Against 36 measured valence offsets at insulators, HSE06 was 0.73 eV off on average (36% of their size), mostly too low. That missed our marks, but beat predicting no change between like cases. HSE06's isotropic hyperfine couplings were a median of 22% from 9 measured ones. That missed our marks, but beat predicting no change between like cases."], "members": [{"member": "in charge +1, 0.7 Å into the amorphous Al₂O₃ from interface 1, monolayer WSe₂ under amorphous Al₂O₃; in charge 0, 0.3 Å into the monolayer WSe₂ from interface 1, monolayer WSe₂ under amorphous Al₂O₃ (started beside O201)", "note": "In HSE06 these two charges are never the lowest together.", "HSE06": 3.17, "r²SCAN": 2.78}, {"member": "in charge +1, 0.8 Å into the amorphous Al₂O₃ from interface 1, monolayer WSe₂ under amorphous Al₂O₃; in charge 0, 0.4 Å into the monolayer WSe₂ from interface 1, monolayer WSe₂ under amorphous Al₂O₃ (started beside O147)", "note": "In HSE06 these two charges are never the lowest together. In HSE06's charge −1 the whole sheet has slid along the film, as only so small a cell allows. That is in its energy. In HSE06's charge −1 the atoms that have moved or rebonded reach nearly or right across the cell, so that form may need its own periodic images. "}, {"member": "in charge +1, 1.2 Å into the amorphous Al₂O₃ from interface 1, monolayer WSe₂ under amorphous Al₂O₃; in charge 0, 0.4 Å into the amorphous Al₂O₃ from interface 1, monolayer WSe₂ under amorphous Al₂O₃ (started beside Se30)", "note": "In HSE06 these two charges are never the lowest together. In HSE06's charge +1, 0 and −1 the whole sheet has slid along the film, as only so small a cell allows. That is in its energy. In HSE06's charge 0 the H is no atom or hydride, but still a proton on an anion, and each electron beyond charge +1 lies on the stack's own atoms beside it. In HSE06's charge +1, 0 and −1 the atoms that have moved or rebonded reach nearly or right across the cell, so that form may need its own periodic images. ", "HSE06": 2.76, "r²SCAN": 2.49}, {"member": "in charge +1, 2.3 Å into the amorphous Al₂O₃ from interface 1, monolayer WSe₂ under amorphous Al₂O₃; in charge 0, 3.8 Å into the amorphous Al₂O₃ from interface 1, monolayer WSe₂ under amorphous Al₂O₃ (started beside O191)", "note": "In HSE06 these two charges are never the lowest together. In HSE06 these atoms have left their sites in the clean stack, by up to 1.6 Å: in charge −1, Al106. The energies and levels of such a charge include that rearrangement. In HSE06's charge 0 and −1 the whole sheet has slid along the film, as only so small a cell allows. That is in its energy. In HSE06's charge 0 the H is no atom or hydride, but still a proton on an anion, and each electron beyond charge +1 lies on the stack's own atoms beside it. In HSE06's charge 0 and −1 the atoms that have moved or rebonded reach nearly or right across the cell, so that form may need its own periodic images. ", "HSE06": 2.55, "r²SCAN": 2.16}]}, {"quantity": "the level +1/−1, in eV over the valence edge of monolayer WSe₂", "methods_and_checks": ["Plane-wave PAW DFT, with waves that fade out about a cutoff of 510 eV and end at 561, the one k-point (¼, ¼, ¼) and 0.01 eV of Gaussian smearing. The meta-GGA r²SCAN and the screened hybrid HSE06 each relaxed all the atoms, at a fixed lattice. In this stack r²SCAN has rVV10 and HSE06 has D3(BJ), and the others have no dispersion. In the model that corrects for periodic images, the sheet has its bulk crystal's permittivities over one layer's spacing, and a further 0.6 Å of vacuum, with smoothed edges, parts it from the insulator on each side. That width was fitted to the far atoms' potentials in 58 charged states of such stacks with glasses, and in five with h-BN. Each cell is a periodic stack of 200 to 350 atoms or so, and a charge's images are corrected for in a model of layered dielectrics. Each charge has the lowest form that a search found near that site with the charge kept at the defect. Where a level lies outside the stack's gap, one of its charges is only metastable, and may lie several eV over a form that gives its carrier to the bands. A layer's band edges are calculated apart, in the same functional on a k-mesh, and lined up by the potential at its inner atoms. They are the bulk material's, and lack a thin layer's confinement, though a monolayer's are those of the lone sheet. A crystal's have r²SCAN's shift from spin–orbit coupling, which nothing else has, and a glass's lie in the tails of its bands. Against 10 measured levels of dangling bonds at Si and SiC under SiO₂, HSE06 was 0.58 eV off on average (28% of the gap). That failed our check, as it did no better between like cases than predicting no change. On Si its +1/0 levels were on average 0.31 eV too low (28%), and its 0/−1 levels 0.13 eV too high (12%). On SiC those of a C adatom over a second-layer C, which may not be the measured centre, were 2.01 eV too high (62%). Against 46 measured levels of main-group defects in bulk crystals, placed in the middle of such stacks' channels, HSE06 gave a value for 43, and was 0.13 eV off on average (7% of the gap). That missed our marks, but beat predicting no change between like cases. Against 24 measured levels of transition metals placed likewise, HSE06 was 0.18 eV off on average (13% of the gap). That passed our check. Against 9 measured levels in insulators, which are less surely assigned, HSE06 gave a value for 7, and was 0.54 eV off on average (8% of the insulator's calculated gap), mostly too low. That missed our marks, but beat predicting no change between like cases. Against 36 measured valence offsets at insulators, HSE06 was 0.73 eV off on average (36% of their size), mostly too low. That missed our marks, but beat predicting no change between like cases. HSE06's isotropic hyperfine couplings were a median of 22% from 9 measured ones. That missed our marks, but beat predicting no change between like cases."], "members": [{"member": "in charge +1, 0.8 Å into the amorphous Al₂O₃ from interface 1, monolayer WSe₂ under amorphous Al₂O₃; in charge −1, 0.2 Å into the monolayer WSe₂ from interface 1, monolayer WSe₂ under amorphous Al₂O₃ (started beside O147)", "note": "In HSE06's charge −1 the whole sheet has slid along the film, as only so small a cell allows. That is in its energy. In HSE06's charge −1 the atoms that have moved or rebonded reach nearly or right across the cell, so that form may need its own periodic images. ", "HSE06": 1.33}, {"member": "in charge +1, 0.7 Å into the amorphous Al₂O₃ from interface 1, monolayer WSe₂ under amorphous Al₂O₃; in charge −1, 0.3 Å into the amorphous Al₂O₃ from interface 1, monolayer WSe₂ under amorphous Al₂O₃ (started beside O201)", "HSE06": 1.46, "HISS": 1.6, "TASK": 1.15, "r²SCAN": 1.2}, {"member": "in charge +1, 1.2 Å into the amorphous Al₂O₃ from interface 1, monolayer WSe₂ under amorphous Al₂O₃; in charge −1, 0.0 Å into the monolayer WSe₂ from interface 1, monolayer WSe₂ under amorphous Al₂O₃ (started beside Se30)", "note": "In HSE06's charge +1, 0 and −1 the whole sheet has slid along the film, as only so small a cell allows. That is in its energy. In HSE06's charge 0 the H is no atom or hydride, but still a proton on an anion, and each electron beyond charge +1 lies on the stack's own atoms beside it. In HSE06's charge +1, 0 and −1 the atoms that have moved or rebonded reach nearly or right across the cell, so that form may need its own periodic images. ", "HSE06": 1.55, "HISS": 1.65, "TASK": 1.39, "r²SCAN": 1.28}, {"member": "in charge +1, 2.3 Å into the amorphous Al₂O₃ from interface 1, monolayer WSe₂ under amorphous Al₂O₃; in charge −1, 3.7 Å into the amorphous Al₂O₃ from interface 1, monolayer WSe₂ under amorphous Al₂O₃ (started beside O191)", "note": "In HSE06 these atoms have left their sites in the clean stack, by up to 1.6 Å: in charge −1, Al106. The energies and levels of such a charge include that rearrangement. In HSE06's charge 0 and −1 the whole sheet has slid along the film, as only so small a cell allows. That is in its energy. In HSE06's charge 0 the H is no atom or hydride, but still a proton on an anion, and each electron beyond charge +1 lies on the stack's own atoms beside it. In HSE06's charge 0 and −1 the atoms that have moved or rebonded reach nearly or right across the cell, so that form may need its own periodic images. ", "HISS": 1.68, "TASK": 1.29, "r²SCAN": 1.3}, {"member": "in charge +1, 5.6 Å into the amorphous Al₂O₃ from interface 1, monolayer WSe₂ under amorphous Al₂O₃; in charge −1, 4.3 Å into the amorphous Al₂O₃ from interface 1, monolayer WSe₂ under amorphous Al₂O₃ (started beside O164)", "note": "In HSE06's charge −1 the stack has rebonded well beyond the defect, and an atom over 5 Å away has moved by over 1 Å. Its energy and levels include that rearrangement. In HSE06's charge −1 the whole sheet has slid along the film, as only so small a cell allows. That is in its energy. In HSE06's charge −1 the atoms that have moved or rebonded reach nearly or right across the cell, so that form may need its own periodic images. A cell of twice the area gave no check of it.", "HSE06": 1.82, "HISS": 1.92, "TASK": 1.52, "r²SCAN": 1.57}]}, {"quantity": "the formation energy of charge +1, in eV, with atoms exchanged with their elements and the Fermi level at the valence edge of monolayer WSe₂", "methods_and_checks": ["Plane-wave PAW DFT, with waves that fade out about a cutoff of 510 eV and end at 561, the one k-point (¼, ¼, ¼) and 0.01 eV of Gaussian smearing. The meta-GGA r²SCAN and the screened hybrid HSE06 each relaxed all the atoms, at a fixed lattice. In this stack r²SCAN has rVV10 and HSE06 has D3(BJ), and the others have no dispersion. In the model that corrects for periodic images, the sheet has its bulk crystal's permittivities over one layer's spacing, and a further 0.6 Å of vacuum, with smoothed edges, parts it from the insulator on each side. That width was fitted to the far atoms' potentials in 58 charged states of such stacks with glasses, and in five with h-BN. Each cell is a periodic stack of 200 to 350 atoms or so, and a charge's images are corrected for in a model of layered dielectrics. Each charge has the lowest form that a search found near that site with the charge kept at the defect. Where a level lies outside the stack's gap, one of its charges is only metastable, and may lie several eV over a form that gives its carrier to the bands. A layer's band edges are calculated apart, in the same functional on a k-mesh, and lined up by the potential at its inner atoms. They are the bulk material's, and lack a thin layer's confinement, though a monolayer's are those of the lone sheet. A crystal's have r²SCAN's shift from spin–orbit coupling, which nothing else has, and a glass's lie in the tails of its bands. Against 10 measured levels of dangling bonds at Si and SiC under SiO₂, HSE06 was 0.58 eV off on average (28% of the gap). That failed our check, as it did no better between like cases than predicting no change. On Si its +1/0 levels were on average 0.31 eV too low (28%), and its 0/−1 levels 0.13 eV too high (12%). On SiC those of a C adatom over a second-layer C, which may not be the measured centre, were 2.01 eV too high (62%). Against 46 measured levels of main-group defects in bulk crystals, placed in the middle of such stacks' channels, HSE06 gave a value for 43, and was 0.13 eV off on average (7% of the gap). That missed our marks, but beat predicting no change between like cases. Against 24 measured levels of transition metals placed likewise, HSE06 was 0.18 eV off on average (13% of the gap). That passed our check. Against 9 measured levels in insulators, which are less surely assigned, HSE06 gave a value for 7, and was 0.54 eV off on average (8% of the insulator's calculated gap), mostly too low. That missed our marks, but beat predicting no change between like cases. Against 36 measured valence offsets at insulators, HSE06 was 0.73 eV off on average (36% of their size), mostly too low. That missed our marks, but beat predicting no change between like cases. HSE06's isotropic hyperfine couplings were a median of 22% from 9 measured ones. That missed our marks, but beat predicting no change between like cases."], "members": [{"member": "0.7 Å into the amorphous Al₂O₃ from interface 1, monolayer WSe₂ under amorphous Al₂O₃ (started beside O201)", "HSE06": -1.33, "HISS": -1.38, "r²SCAN": -0.92}, {"member": "0.8 Å into the amorphous Al₂O₃ from interface 1, monolayer WSe₂ under amorphous Al₂O₃ (started beside O147)", "note": "In HSE06's charge −1 the whole sheet has slid along the film, as only so small a cell allows. That is in its energy. In HSE06's charge −1 the atoms that have moved or rebonded reach nearly or right across the cell, so that form may need its own periodic images. ", "r²SCAN": -0.7}, {"member": "1.2 Å into the amorphous Al₂O₃ from interface 1, monolayer WSe₂ under amorphous Al₂O₃ (started beside Se30)", "note": "In HSE06's charge +1, 0 and −1 the whole sheet has slid along the film, as only so small a cell allows. That is in its energy. In HSE06's charge 0 the H is no atom or hydride, but still a proton on an anion, and each electron beyond charge +1 lies on the stack's own atoms beside it. In HSE06's charge +1, 0 and −1 the atoms that have moved or rebonded reach nearly or right across the cell, so that form may need its own periodic images. ", "HSE06": -1.38, "HISS": -1.42, "r²SCAN": -1.02}, {"member": "2.3 Å into the amorphous Al₂O₃ from interface 1, monolayer WSe₂ under amorphous Al₂O₃ (started beside O191)", "note": "In HSE06 these atoms have left their sites in the clean stack, by up to 1.6 Å: in charge −1, Al106. The energies and levels of such a charge include that rearrangement. In HSE06's charge 0 and −1 the whole sheet has slid along the film, as only so small a cell allows. That is in its energy. In HSE06's charge 0 the H is no atom or hydride, but still a proton on an anion, and each electron beyond charge +1 lies on the stack's own atoms beside it. In HSE06's charge 0 and −1 the atoms that have moved or rebonded reach nearly or right across the cell, so that form may need its own periodic images. ", "HSE06": -1.25}, {"member": "5.6 Å into the amorphous Al₂O₃ from interface 1, monolayer WSe₂ under amorphous Al₂O₃ (started beside O164)", "note": "In HSE06's charge −1 the stack has rebonded well beyond the defect, and an atom over 5 Å away has moved by over 1 Å. Its energy and levels include that rearrangement. In HSE06's charge −1 the whole sheet has slid along the film, as only so small a cell allows. That is in its energy. In HSE06's charge −1 the atoms that have moved or rebonded reach nearly or right across the cell, so that form may need its own periodic images. A cell of twice the area gave no check of it.", "HSE06": -0.99, "HISS": -1.06, "r²SCAN": -0.64}]}]}